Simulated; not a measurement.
{"material": "amorphous SiO₂/largely crystalline HfO₂ with an oxide layer of 75% Nb and 25% Mo", "family": "dipole layers between amorphous silica and largely crystalline hafnia", "design": {"dopant": "Mo", "codopant": "Nb", "share": 75}, "added_cations_1e14_per_cm2": {"Mo": 1.81, "Nb": 5.44}, "method": "Learned potentials made this structure. NEP89 quenched the two films, and PET-MAD relaxed them, and then, with every mass set to 25 u, melted the middle of the stack at 5000 K, held it at 3200 K for 4.5 ps, cooled it to 1400 K in 9 ps and then to 100 K, and relaxed it. r²SCAN at 500 eV (PAW, Γ point, dipole correction) then relaxed it for up to 12 steps, towards 0.12 eV/Å. Atoms tagged 0 stayed where the potentials put them, and those tagged 2 moved as one body. The undoped stacks' and crystalline oxides' values were calculated beforehand in the DFT code, with the same PAW files. A threshold shift is the vacuum step of a blank, which is the same stack with a layer of HfO₂, less this stack's.", "check_against_measurements": "This method missed its check: for six elements, differences between mean shifts were 0.32 V off, where 0.25 was allowed and predicting no change gives 0.44. That supports a large change's direction, and not its size. The other quantities are unchecked. No measured shift was compared for Mo. No measured shift was compared for Nb.", "limits": "There is no silicon channel, gate metal or fixed charge, and the layer was put at the interface by hand. The potentials have no explicit long-range electrostatics. PET-MAD's energies favour large dipoles more than r²SCAN's do, so it probably exaggerates differences between layers. The slab's free faces can set its gap. The melt's height is fixed by an assumed volume for each oxide, which the added thickness mostly repeats.", "note": "This is one small glass. Its step scatters from glass to glass by 0.6 to 1.2 V, depending on the layer, so only the mean of many is a prediction. A state's shares are as the DFT code divides it among the atoms, and another division would give other shares.", "zero_of_the_shifts": "The blank only adds HfO₂ to HfO₂, which should shift nothing, yet its vacuum step lies 0.26 ± 0.05 V from that of the stack with no layer, for an unknown cause. So the zero of these shifts is unsure by about that much, and those from the blank were mostly more negative than the measured ones. This layer's mean shift is negative from the blank and positive from the stack with no layer, so the calculation doesn't show which way it moves a threshold.", "threshold_shift_of_all_cells_V": {"mean": -0.178, "standard_error": 0.065, "cells": 124, "mean_from_the_stack_with_no_layer": 0.084}, "r2SCAN": {"vacuum_step_hafnia_less_silica_eV": -0.902, "slab_gap_eV": 3.095, "highest_filled_state_shares": {"O": 0.95, "Si": 0.0, "Hf": 0.03, "Nb": 0.0, "Mo": 0.01}, "lowest_empty_state_shares": {"O": 0.35, "Si": 0.0, "Hf": 0.03, "Nb": 0.26, "Mo": 0.36}, "threshold_shift_V": -0.105, "largest_force_left_eV_per_angstrom": 0.251, "dopants": {"Mo": {"effective_coordination_number": 4.0, "oxygen_bond_angstrom": 1.793, "share_of_its_oxygens_on_Si": 0.11, "share_of_its_oxygens_on_Hf": 0.44}, "Nb": {"effective_coordination_number": 4.79, "oxygen_bond_angstrom": 1.929, "share_of_its_oxygens_on_Si": 0.19, "share_of_its_oxygens_on_Hf": 0.59}}, "Si_O_Si_bridges": 45, "oxygens_on_one_Si": 6, "O_O_bonds": 0}, "structure_from_the_learned_potentials": {"cell_angstrom": [10.5, 10.5, 30.0], "elements": "O Si O Si O O O O O O Si O Si O O O O Si O Si O O O Si O O Si O O O O Si Si Si O O Si O Si O O O O O O O Si Si Si O Si O Si Si O Si O O O O Si O Si Si O O O O O O Si O O Hf O O Hf Hf Hf Hf O Hf O O Hf O Hf Hf Hf Hf O Hf O O O Hf O O Hf Hf O O O O O O O O O O O Hf Hf O O O O O Hf O Hf Hf O Hf Hf O O O Hf O O O O O O O Hf O O O O O O O O Nb Nb O O O O O O O Nb Nb O O O O O O O Mo O O O Nb O Nb Mo O O", "tags": "01110011101001001010010001100110000011100011000111010000011110111111101121121222211212222111122112211222212212121121222121121112222112111112121111111111111111111111111111111", "positions_angstrom": [[3.092, 1.121, 7.567], [9.403, 9.414, 12.983], [5.086, 6.414, 9.897], [7.032, 9.18, 11.163], [2.183, 6.984, 5.776], [3.866, 6.94, 7.817], [1.639, 2.35, 9.374], [0.004, 7.131, 10.443], [6.801, 1.828, 9.823], [9.058, 6.115, 8.485], [3.149, 10.223, 10.717], [5.565, 9.463, 7.409], [1.804, 0.98, 8.533], [0.265, 4.553, 9.791], [3.583, 2.873, 5.753], [0.832, 9.074, 6.415], [4.33, 0.788, 10.328], [8.568, 6.41, 6.975], [2.065, 10.216, 9.506], [7.041, 9.083, 7.971], [3.903, 4.361, 8.05], [10.35, 8.076, 13.014], [1.005, 6.893, 8.088], [4.42, 4.039, 6.536], [9.868, 6.897, 6.086], [6.128, 7.98, 11.758], [5.735, 1.308, 10.93], [9.535, 0.22, 5.406], [8.294, 2.97, 8.036], [0.834, 2.554, 11.81], [7.295, 0.54, 16.772], [8.001, 0.454, 5.939], [0.483, 0.132, 6.141], [3.167, 1.306, 5.962], [6.786, 10.088, 5.201], [8.024, 4.979, 6.352], [2.647, 5.56, 11.695], [6.835, 6.107, 15.247], [7.89, 4.813, 11.987], [7.524, 7.674, 7.217], [7.779, 2.079, 5.761], [0.487, 0.898, 7.588], [7.018, 9.017, 9.559], [9.014, 5.936, 12.197], [7.997, 10.326, 7.468], [5.934, 3.531, 6.743], [3.774, 6.914, 6.172], [8.13, 2.738, 9.62], [0.447, 2.969, 10.266], [8.368, 9.622, 14.229], [7.532, 3.424, 6.684], [3.886, 6.526, 12.213], [3.947, 5.738, 8.923], [5.308, 9.598, 5.812], [4.627, 8.132, 5.461], [0.841, 7.464, 6.564], [4.285, 0.281, 5.394], [10.315, 0.232, 12.781], [6.404, 0.066, 11.696], [8.545, 9.129, 11.642], [1.142, 1.184, 12.676], [4.343, 5.45, 5.708], [0.031, 6.108, 9.185], [4.744, 7.436, 11.151], [7.981, 4.051, 10.576], [9.315, 4.987, 15.527], [9.562, 2.134, 10.048], [2.728, 5.579, 10.05], [5.475, 2.508, 11.984], [1.712, 0.873, 5.33], [10.382, 6.797, 12.024], [7.969, 3.874, 13.342], [3.812, 3.104, 22.792], [6.814, 8.524, 19.368], [0.115, 2.974, 18.939], [9.012, 8.351, 24.746], [5.407, 6.963, 16.767], [10.309, 3.1, 24.375], [2.398, 8.352, 23.274], [5.061, 3.1, 24.376], [6.533, 10.1, 22.984], [1.513, 1.3, 19.447], [9.069, 7.707, 16.206], [9.061, 6.599, 22.789], [9.461, 10.092, 20.691], [9.012, 1.353, 24.746], [10.309, 6.599, 24.374], [10.31, 10.099, 24.375], [7.646, 1.35, 23.271], [1.494, 4.815, 19.528], [7.908, 8.296, 21.148], [4.112, 3.084, 20.665], [1.7, 6.724, 15.262], [9.061, 10.099, 22.789], [3.763, 8.353, 24.75], [6.546, 4.691, 18.958], [8.674, 7.531, 18.899], [3.763, 4.857, 24.751], [2.397, 4.853, 23.275], [4.205, 6.588, 20.683], [0.329, 6.57, 19.408], [0.953, 4.85, 24.797], [3.763, 1.353, 24.749], [9.013, 4.852, 24.747], [1.284, 6.602, 22.986], [0.015, 8.36, 21.014], [9.063, 3.1, 22.788], [6.206, 8.349, 24.795], [0.403, 10.076, 19.222], [6.534, 3.1, 22.986], [4.241, 7.594, 15.115], [5.06, 10.099, 24.376], [6.724, 1.279, 19.405], [1.004, 7.911, 17.476], [6.205, 1.35, 24.797], [8.438, 5.244, 18.0], [1.284, 3.1, 22.987], [1.284, 10.102, 22.986], [7.647, 4.85, 23.271], [10.466, 1.408, 20.892], [2.396, 1.352, 23.275], [9.295, 6.62, 20.724], [2.895, 10.083, 19.277], [7.646, 8.351, 23.272], [1.493, 8.332, 19.503], [2.742, 4.785, 21.208], [5.217, 8.447, 20.876], [3.812, 10.102, 22.791], [5.06, 6.6, 24.375], [6.533, 6.6, 22.984], [3.812, 6.603, 22.791], [7.946, 4.913, 20.919], [6.759, 8.434, 17.15], [0.955, 8.351, 24.799], [7.866, 1.453, 21.113], [2.671, 3.111, 19.262], [9.274, 3.095, 20.669], [5.221, 4.827, 20.64], [0.003, 4.713, 20.911], [0.955, 1.35, 24.799], [1.226, 5.936, 12.323], [6.205, 4.849, 24.797], [3.66, 7.789, 17.469], [2.762, 8.392, 21.156], [6.342, 5.314, 12.084], [5.02, 4.135, 12.792], [0.901, 0.814, 15.913], [5.401, 3.972, 14.48], [0.433, 4.976, 17.497], [3.786, 8.729, 10.834], [2.709, 1.294, 21.136], [5.538, 2.904, 19.093], [8.108, 10.192, 19.214], [1.501, 1.554, 14.21], [9.508, 3.621, 17.409], [9.884, 6.782, 17.509], [7.555, 3.332, 16.331], [2.764, 6.46, 19.351], [3.156, 4.155, 12.329], [2.36, 0.295, 12.019], [8.118, 2.913, 18.906], [10.165, 2.377, 16.192], [5.195, 1.245, 20.935], [7.675, 4.564, 15.088], [5.832, 6.756, 19.115], [9.934, 10.24, 16.44], [1.845, 1.258, 17.357], [4.157, 10.083, 20.664], [5.53, 10.136, 19.128], [8.145, 9.623, 16.159], [2.631, 7.976, 15.916], [5.549, 5.091, 17.311], [1.987, 9.63, 15.463]]}, "structure_after_r2SCAN": {"cell_angstrom": [10.5, 10.5, 30.0], "elements": "O Si O Si O O O O O O Si O Si O O O O Si O Si O O O Si O O Si O O O O Si Si Si O O Si O Si O O O O O O O Si Si Si O Si O Si Si O Si O O O O Si O Si Si O O O O O O Si O O Hf O O Hf Hf Hf Hf O Hf O O Hf O Hf Hf Hf Hf O Hf O O O Hf O O Hf Hf O O O O O O O O O O O Hf Hf O O O O O Hf O Hf Hf O Hf Hf O O O Hf O O O O O O O Hf O O O O O O O O Nb Nb O O O O O O O Nb Nb O O O O O O O Mo O O O Nb O Nb Mo O O", "tags": "01110011101001001010010001100110000011100011000111010000011110111111101121121222211212222111122112211222212212121121222121121112222112111112121111111111111111111111111111111", "positions_angstrom": [[3.092, 1.121, 7.567], [9.674, 9.421, 12.945], [5.153, 6.328, 9.876], [7.138, 9.132, 11.168], [2.183, 6.984, 5.776], [3.866, 6.94, 7.817], [1.665, 2.362, 9.337], [0.016, 7.11, 10.438], [6.914, 1.837, 9.896], [9.058, 6.115, 8.485], [3.338, 10.214, 10.524], [5.565, 9.463, 7.409], [1.804, 0.98, 8.533], [0.312, 4.564, 9.777], [3.583, 2.873, 5.753], [0.832, 9.074, 6.415], [4.46, 0.844, 10.159], [8.568, 6.41, 6.975], [2.129, 10.189, 9.434], [7.041, 9.083, 7.971], [3.903, 4.361, 8.05], [10.549, 8.054, 12.937], [1.005, 6.893, 8.088], [4.42, 4.039, 6.536], [9.868, 6.897, 6.086], [6.271, 7.877, 11.703], [5.814, 1.276, 10.938], [9.535, 0.22, 5.406], [8.294, 2.97, 8.036], [1.039, 2.534, 11.779], [8.469, 0.432, 16.997], [8.001, 0.454, 5.939], [0.483, 0.132, 6.141], [3.167, 1.306, 5.962], [6.786, 10.088, 5.201], [8.024, 4.979, 6.352], [2.759, 5.63, 11.72], [7.854, 5.864, 15.189], [7.96, 4.778, 12.015], [7.524, 7.674, 7.217], [7.779, 2.079, 5.761], [0.487, 0.898, 7.588], [7.146, 8.994, 9.555], [9.072, 5.93, 12.243], [7.997, 10.326, 7.468], [5.934, 3.531, 6.743], [3.774, 6.914, 6.172], [8.179, 2.803, 9.639], [0.529, 2.998, 10.281], [8.882, 9.599, 14.36], [7.532, 3.424, 6.684], [3.833, 6.784, 12.135], [3.947, 5.738, 8.923], [5.308, 9.598, 5.812], [4.627, 8.132, 5.461], [0.841, 7.464, 6.564], [4.285, 0.281, 5.394], [10.606, 0.215, 12.698], [6.402, -0.031, 11.662], [8.629, 9.193, 11.734], [1.446, 1.138, 12.554], [4.343, 5.45, 5.708], [0.036, 6.104, 9.176], [4.855, 7.442, 11.061], [7.968, 4.16, 10.521], [10.428, 4.612, 14.983], [9.607, 2.222, 10.119], [2.767, 5.58, 10.065], [5.531, 2.356, 12.096], [1.712, 0.873, 5.33], [10.465, 6.74, 12.01], [8.287, 3.668, 13.197], [5.334, 2.831, 22.609], [8.208, 8.212, 19.313], [1.493, 2.941, 18.736], [10.534, 8.078, 24.564], [6.513, 6.75, 16.688], [11.831, 2.827, 24.192], [3.92, 8.079, 23.091], [6.583, 2.827, 24.193], [8.055, 9.827, 22.802], [2.951, 1.026, 19.221], [10.238, 7.565, 16.091], [10.583, 6.326, 22.606], [10.934, 9.818, 20.481], [10.534, 1.08, 24.564], [11.831, 6.326, 24.192], [11.832, 9.826, 24.193], [9.168, 1.077, 23.088], [2.943, 4.542, 19.41], [9.418, 8.038, 20.995], [5.564, 2.772, 20.472], [2.82, 6.592, 14.985], [10.583, 9.826, 22.606], [5.285, 8.08, 24.567], [7.808, 4.4, 18.648], [10.0, 7.158, 18.767], [5.285, 4.584, 24.568], [3.919, 4.58, 23.092], [5.653, 6.307, 20.514], [1.734, 6.244, 19.093], [2.475, 4.577, 24.614], [5.285, 1.08, 24.566], [10.534, 4.579, 24.564], [2.806, 6.329, 22.803], [1.514, 8.062, 20.751], [10.585, 2.827, 22.605], [7.728, 8.076, 24.612], [1.84, 9.792, 19.0], [8.056, 2.827, 22.803], [5.372, 7.362, 15.023], [6.582, 9.826, 24.193], [8.169, 0.998, 19.156], [2.28, 7.738, 17.22], [7.727, 1.077, 24.614], [9.602, 5.036, 17.578], [2.805, 2.827, 22.804], [2.806, 9.829, 22.804], [9.169, 4.577, 23.088], [11.939, 1.176, 20.612], [3.918, 1.078, 23.092], [10.798, 6.337, 20.552], [4.327, 9.86, 19.081], [9.168, 8.078, 23.089], [2.976, 8.047, 19.226], [4.219, 4.509, 21.019], [6.686, 8.164, 20.792], [5.334, 9.828, 22.608], [6.582, 6.326, 24.192], [8.055, 6.327, 22.801], [5.334, 6.33, 22.608], [9.453, 4.651, 20.755], [7.928, 8.214, 17.076], [2.476, 8.078, 24.616], [9.376, 1.166, 20.88], [4.076, 2.826, 19.094], [10.701, 2.875, 20.478], [6.673, 4.528, 20.421], [1.501, 4.488, 20.815], [2.476, 1.076, 24.616], [1.279, 5.848, 12.296], [7.727, 4.576, 24.614], [4.784, 7.68, 17.332], [4.235, 8.132, 20.929], [6.434, 5.206, 12.343], [5.118, 3.965, 12.998], [1.987, 0.55, 15.734], [5.279, 3.758, 14.686], [1.585, 4.819, 17.009], [4.065, 8.773, 10.542], [4.189, 1.011, 20.943], [6.91, 2.575, 18.862], [9.546, 9.827, 19.014], [2.078, 1.418, 14.011], [10.771, 3.438, 17.216], [11.135, 6.57, 17.287], [8.537, 3.154, 16.18], [4.189, 6.18, 19.19], [3.338, 4.283, 12.386], [2.597, 0.215, 11.866], [9.493, 2.723, 18.729], [11.175, 2.062, 16.111], [6.668, 0.976, 20.768], [8.727, 4.343, 14.924], [7.169, 6.504, 18.948], [11.052, 9.982, 16.217], [3.006, 1.075, 17.12], [5.597, 9.826, 20.492], [6.949, 9.826, 19.022], [9.187, 9.474, 16.231], [3.734, 7.814, 15.715], [6.531, 4.871, 17.246], [3.162, 9.482, 15.188]]}, "run_times": ["melt and quench of 2 cells with the learned potential PET-MAD, 64 runs (173 atoms): 2,499 to 8,274 s each on 4 vCPUs (AMD EPYC, Intel Xeon).", "r²SCAN relaxation, 127 runs (173 atoms): 129 to 1,338 s each on 16 vCPUs (AMD EPYC, Intel Xeon).", "HSE06 single point, 4 runs (173 atoms): 445 to 1,099 s each on 16 vCPUs (AMD EPYC, Intel Xeon)."]}